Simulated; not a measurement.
{"formula": "SrWON2", "space_group": "Pca2_1", "property": "piezoelectric response", "method": {"name": "r²SCAN, from the Berry phases and stresses of strained cells, the Born charges and the vibrations at Γ, at 0 K", "program": "dft", "known_error": "In our tests of r²SCAN on three crystals like wurtzite, d₃₃ was 2 to 20% from the measured one, and a soft crystal's coefficients, or those whose electrons' and atoms' parts largely cancel, can be much further off."}, "notes": ["The coefficients are the independent ones of one domain, in Voigt's notation, with x along a and y in the plane of a and b. e is for a held strain, and d for a free crystal. Both change sign in the inverted crystal.", "The values leave out spin–orbit coupling.", "The remaining notes are on the crystal's structure and ground state.", "The gap in r²SCAN is typically 20 to 30% too narrow, by our tests."], "structure": {"cell": {"a": 5.558, "b": 5.577, "c": 8.393}, "sites": [["Sr", "4a", 0.2424, 0.2456, 0], ["W", "4a", 0.2363, 0.7381, 0.2396], ["O", "4a", 0.0441, 0.032, 0.2762], ["N", "4a", 0.0088, 0.4811, 0.7685], ["N", "4a", 0.2477, 0.7599, 0.0267]], "relaxed_in": "r²SCAN", "starting_structure": "a calculated one from the Open Quantum Materials Database"}, "values": {"largest_longitudinal_e_C_per_m2": 4.11, "largest_longitudinal_d_pC_per_N": 49.6, "largest_shear_d_pC_per_N": 44.5, "size_of_hydrostatic_d_pC_per_N": 30.3, "largest_longitudinal_g_mV_m_per_N": 124, "largest_thickness_coupling_k2_percent": 39.4, "largest_shear_thickness_coupling_k2_percent": 19.3, "largest_clamped_film_e31f_C_per_m2": 2.3, "largest_harvesting_figure_GPa": 14.5, "e_C_per_m2": {"e15": -1.19, "e24": -0.7, "e31": -0.95, "e32": -1.26, "e33": -4.11}, "d_pC_per_N": {"d15": -11.4, "d24": -6.5, "d31": 10.9, "d32": 8.4, "d33": -49.6}, "elastic_constants_GPa": {"C11": 289, "C12": 68.8, "C13": 94.2, "C22": 321, "C23": 95.2, "C33": 120, "C44": 107, "C55": 104, "C66": 82.5}}, "ground_state": {"method": "r²SCAN", "program": "dft", "energy_above_hull_meV_per_atom": 6, "magnetic_order": "none"}, "notes_on_the_results": {"notes": ["The longitudinal e is largest in size along c, at −4.11 C/m². Of that, +0.49 comes from the electrons with the atoms held, and −4.60 from the atoms' shifts.", "A plate's most nearly longitudinal thickness vibration has a coupling k² of up to 39.4%, with the plate's normal along c. Along it, the static permittivity with the cell held is 24.5, and the stiffness against stretching is 120 GPa. A shear thickness vibration's k² is up to 19.3%, with the normal along (x, y, z) = (0.00, 0.48, 0.88). Its motion is along (x, y, z) = (0.00, 0.71, −0.70), with an e of 1.75 C/m² in size and a stiffness at zero field of 51.6 GPa. The static permittivity along that normal is 28.0.", "In a film that its substrate holds in the plane, the transverse coefficient e₃₁,f, which is the charge on its faces for a stretch in the plane, is up to 2.30 C/m² in size, with the film's normal along (x, y, z) = (0.00, 0.21, 0.98). With that normal, e₃₁,f is +2.30 C/m² for a stretch along (x, y, z) = (1.00, 0.00, 0.00), against +1.58 for one across that. Of the +2.30, −0.89 comes from the electrons with the atoms held, and +3.19 from the atoms' shifts. The harvesting figure e₃₁,f²/ε is up to 14.5 GPa, with the normal along (x, y, z) = (0.00, 0.14, 0.99), where e₃₁,f is 2.29 C/m² in size and the film's relative permittivity is 40.7.", "In size, the largest longitudinal d is 49.6 pC/N, along c. The largest voltage coefficient g of a plate with electrodes on its faces, which is d over the free crystal's permittivity, both along its normal, is 124 mV m/N, along c. The largest shear coefficient of any cut is 44.5 pC/N in size, with the field along (x, y, z) = (0.61, 0.00, 0.79), and the shear in a plane that contains the field. The hydrostatic coefficient, which is the polarisation that an equal pressure on all sides gives, is 30.3 pC/N in size. For a field along the polar axis, in whichever sense gives the larger result, the least of the three principal strain coefficients is −10.9 pC/N.", "The remaining notes are on the crystal's structure and ground state.", "The crystal lies 6 meV per atom above another structure of this formula, one from OQMD in space group P1."]}, "run_times": {"this_property": ["r²SCAN DFPT Γ-point phonons, permittivity and Born charges with their ground state (20 atoms, 90 k-points, further k-points of its own for the field's response): 2.6 min on 16 vCPUs (Intel Xeon).", "r²SCAN single point with Berry-phase polarisation (20 atoms, 144 k-points): 21 s on 4 vCPUs (AMD EPYC).", "r²SCAN single point with Berry-phase polarisation, 6 runs (20 atoms, 144 k-points): 9 to 29 s each on 16 vCPUs, summing to 95 s.", "Together these used 69 vCPU-minutes."]}}